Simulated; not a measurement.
{"formula": "Sc2NiAl3", "space_group": "P6_3/mmc", "property": "a calculation that gave no result", "of": {"calculation": "magnetocrystalline anisotropy", "settings": {"functional": "r2SCAN", "self-consistent": false}}, "method": {"name": "magnetocrystalline anisotropy, for the crystal as relaxed in r²SCAN", "program": "dft"}, "caution": "The crystal's structure or ground state is in some doubt; see the notes after the results.", "structure": {"cell": {"a": 5.289, "c": 8.227}, "sites": [["Sc", "4f", "1/3", "2/3", 0.0616], ["Ni", "2a", 0, 0, 0], ["Al", "6h", 0.8344, 0.6688, 0.25]], "relaxed_in": "r²SCAN", "starting_structure": "a calculated one from the Alexandria database"}, "ground_state": {"method": "r²SCAN", "program": "dft", "energy_above_hull_meV_per_atom": 13, "magnetic_order": "ferromagnetic", "kind_of_order_is_decided_in_this_method": false}, "notes_on_the_results": {"notes": ["The anisotropy is not settled, since the spins' response to spin–orbit coupling could not be solved.", "The remaining notes are on the crystal's structure and ground state.", "The magnetic order is undecided, since the lowest states are too close to rank with confidence. DFT often gives a metal weak moments that the real one lacks, so this one's may not be real."]}, "run_times": {"this_calculation": ["r²SCAN single point with force-theorem magnetic anisotropy, stopped by an error, 2 runs (12 atoms, 245 k-points, spin-polarised): 30 to 54 s each on 16 vCPUs (AMD EPYC)."]}}